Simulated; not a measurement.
{"formula": "Ag2SnTeSe2", "space_group": "Cmc2_1", "property": "piezoelectric response", "method": {"name": "r²SCAN+rVV10, from the Berry phases and stresses of strained cells, the Born charges and the vibrations at Γ, at 0 K, with the response to a field in r²SCAN", "program": "dft", "known_error": "In our tests of r²SCAN on three crystals like wurtzite, d₃₃ was 2 to 20% from the measured one, and a soft crystal's coefficients, or those whose electrons' and atoms' parts largely cancel, can be much further off."}, "notes": ["The coefficients are the independent ones of one domain, in Voigt's notation, with x along a and y in the plane of a and b. e is for a held strain, and d for a free crystal.", "The values leave out spin–orbit coupling.", "The remaining notes are on the crystal's structure and ground state.", "The ground state's two gaps alone don't show whether spin–orbit coupling has inverted the bands.", "r²SCAN+rVV10 puts Cu's and Ag's filled d levels too high, so such a compound's gap is typically 0.6 to 1.1 eV too narrow, and can close."], "caution": "Some of these results are doubtful; see the notes after them.", "values": {"largest_longitudinal_e_C_per_m2": null, "largest_longitudinal_d_pC_per_N": null, "largest_shear_d_pC_per_N": null, "size_of_hydrostatic_d_pC_per_N": null, "largest_longitudinal_g_mV_m_per_N": null, "largest_thickness_coupling_k2_percent": null, "largest_shear_thickness_coupling_k2_percent": null, "largest_clamped_film_e31f_C_per_m2": null, "largest_harvesting_figure_GPa": null, "e_C_per_m2": null, "d_pC_per_N": null}, "structure": {"cell": {"a": 12.781, "b": 7.557, "c": 7.246}, "sites": [["Ag", "8b", 0.1724, 0.1549, 0], ["Sn", "4a", 0, 0.3161, 0.4534], ["Te", "4a", 0, 0.3271, 0.8446], ["Se", "8b", 0.1682, 0.1672, 0.3611]], "relaxed_in": "r²SCAN+rVV10", "starting_structure": "a calculated one from the Alexandria database"}, "ground_state": {"method": "r²SCAN+rVV10", "program": "dft", "energy_above_hull_meV_per_atom": 61, "magnetic_order": "none"}, "notes_on_the_results": {"notes": ["The numbers that follow are only as calculated, and are too unsure to count as results. In r²SCAN+rVV10 the least direct gap is only 0.25 eV, under our limit of 0.3 eV, below which the response to a field may not be converged.", "Piezoelectric stress coefficients, with x along a and y in the plane of a and b: e₁₅ = −0.06, e₂₄ = −0.09, e₃₁ = −0.14, e₃₂ = −0.22 and e₃₃ = 0.14 C/m². Strain coefficients, for a free crystal, as calculated but too unsure to count: d₁₅ = −6.7, d₂₄ = −10.2, d₃₁ = −2.2, d₃₂ = −5.8 and d₃₃ = 5.8 pC/N.", "Elastic constants, with the atoms free and no field: C₁₁ = 60.4, C₁₂ = 38.8, C₁₃ = 37.0, C₂₂ = 62.7, C₂₃ = 39.5, C₃₃ = 77.7, C₄₄ = 9.2, C₅₅ = 8.9 and C₆₆ = 9.3 GPa.", "The longitudinal e is largest in size along c, at +0.14 C/m². Of that, −0.68 comes from the electrons with the atoms held, and +0.82 from the atoms' shifts, to which the vibration at 150 cm⁻¹ (51% Se, 26% Ag and 16% Sn, by kinetic energy) gives +0.72.", "A plate's most nearly longitudinal thickness vibration has a coupling k² of up to 0.2%, with the plate's normal along (x, y, z) = (0.00, 0.87, 0.48). Along it, the static permittivity with the cell held is 13.7, and the stiffness against stretching is 62 GPa. A shear thickness vibration's k² is up to 1.5%, with the normal along (x, y, z) = (0.00, 0.52, 0.85). Its motion is along (x, y, z) = (0.00, 0.90, −0.43), with an e of 0.16 C/m² in size and a stiffness at zero field of 13.4 GPa. The static permittivity along that normal is 14.5.", "In a film that its substrate holds in the plane, the transverse coefficient e₃₁,f, which is the charge on its faces for a stretch in the plane, is up to 0.29 C/m² in size, with the film's normal along c. With that normal, e₃₁,f is −0.29 C/m² for a stretch along (x, y, z) = (0.00, 1.00, 0.00), against −0.21 for one across that. Of the −0.29, +0.73 comes from the electrons with the atoms held, and −1.02 from the atoms' shifts, to which the vibration at 150 cm⁻¹ (51% Se, 26% Ag and 16% Sn, by kinetic energy) gives −0.95. The harvesting figure e₃₁,f²/ε is up to 0.6 GPa, with the normal along c, where the film's relative permittivity is 15.0.", "In size, the largest longitudinal d is 5.8 pC/N, along c. The largest voltage coefficient g of a plate with electrodes on its faces, which is d over the free crystal's permittivity, both along its normal, is 43.2 mV m/N, along c. The largest shear coefficient of any cut is 11.3 pC/N in size, with the field along (x, y, z) = (0.00, 0.50, 0.86), and the shear in a plane that contains the field. The hydrostatic coefficient, which is the polarisation that an equal pressure on all sides gives, is 2.2 pC/N in size. For a field along the polar axis, in whichever sense gives the larger result, the least of the three principal strain coefficients is −5.8 pC/N.", "The electrons' and the atoms' parts largely cancel, so e and the figures that follow from it are rough."]}, "run_times": {"this_property": ["r²SCAN+rVV10 finite-difference Γ-point phonons with their ground state (12 atoms, 5×5×5 k-mesh): 13 s on one H100 GPU.", "r²SCAN DFPT permittivity and Born charges with their ground state (12 atoms, 5×5×5 k-mesh, further k-points of its own for the field's response): 10 min on 4 vCPUs (Intel Xeon 6975P-C).", "r²SCAN+rVV10 single point with Berry-phase polarisation, 7 runs (12 atoms, 252 k-points): 1.7 to 2.5 min each on 16 vCPUs (AMD EPYC), summing to 15 min.", "Together these used 4.6 vCPU-hours and 13 s of an H100."]}}